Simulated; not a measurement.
{"formula": "YPtSb", "space_group": "F-43m", "property": "relaxed structure and ground state", "method": {"name": "SCAN", "program": "VASP 6.6.1", "in_general": "The crystal is relaxed with density functional theory in VASP, a plane-wave PAW code, using SCAN, a meta-GGA functional, with spin. DFT starts from a learned potential's guess (PET-MAD or PET-OMat) where that lies near the starting structure, and from the starting structure too where the guess goes far. A few collinear magnetic orders are tried wherever a moment survives, and the relaxation keeps the starting symmetry unless such an order lowers it. All this is at 0 K, for perfectly ordered crystals, without zero-point energy, spin–orbit coupling, a Hubbard U or long-range dispersion forces. VASP gives the energies, forces and stresses, and our own optimiser moves the atoms and the cell, with the stress corrected for the finite cutoff."}, "structure": {"cell": {"a": 6.539}, "sites": [["Y", "4a", 0, 0, 0], ["Pt", "4c", 0.25, 0.25, 0.25], ["Sb", "4b", 0.5, 0.5, 0.5]], "relaxed_in": "SCAN", "starting_structure": "a measured one from the Crystallography Open Database", "before_relaxation": {"space_group": "F-43m", "cell": {"a": 6.516}, "sites": [["Y", "4a", 0, 0, 0], ["Pt", "4c", 0.25, 0.25, 0.25], ["Sb", "4b", 0.5, 0.5, 0.5]]}}, "values": {"volume_Å3_per_atom": 23.3, "density_g_per_cm3": 9.64, "formation_energy_eV_per_atom": -1.469, "band_gap_eV": 0.1, "least_direct_gap_eV": 0.1, "magnetic_order": "none"}, "measured": ["Measured at an unlisted temperature: a = 6.516 Å (Proc. Rare Earth Res. Conf., 11th 2, 642, 1974; COD 1537831). The relaxed volume is 1.1% larger."], "notes_on_the_results": {"notes": ["Relaxed YPtSb: space group F-43m, 3 atoms in the primitive cell, 23.30 Å³ per atom, 9.64 g/cm³", "Neighbours: Y has 4 Pt at 2.83 Å and 6 Sb at 3.27 Å. Pt has 4 Y at 2.83 Å and 4 Sb at 2.83 Å. Sb has 4 Pt at 2.83 Å and 6 Y at 3.27 Å.", "Formation energy: −1.469 eV per atom, from hcp Y (space group P6_3/mmc, ferromagnetic in SCAN, unlike the real metal), fcc Pt (space group Fm-3m, ferromagnetic in SCAN, unlike the real metal) and rhombohedral Sb (space group R-3m).", "Magnetism: no moments survive from a start with parallel spins.", "Band gap (SCAN): 0.10 eV, direct, at Γ."]}, "run_times": {"this_calculation": ["VASP, SCAN single point, 3 runs (3 atoms): from 51 s (4×4×4 k-mesh, spin-polarised, light settings) to 57 s (8×8×8 k-mesh) on 4 vCPUs (AMD EPYC), summing to 2.7 min.", "The learned potential PET-OMat, finite-difference Hessian to precondition DFT's relaxation (3 atoms): 11 s on 4 vCPUs (AMD EPYC).", "VASP, SCAN relaxation (3 atoms, 7×7×7 k-mesh, 3 steps): 99 s on 4 vCPUs (AMD EPYC).", "VASP, SCAN single point with band energies (3 atoms, 7×7×7 k-mesh, bands at 105 k-points): 3.7 min on 4 vCPUs (AMD EPYC).", "Together these used 33 vCPU-minutes."]}}